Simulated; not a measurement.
{"formula": "ScPt3", "space_group": "Pm-3m", "property": "relaxed structure and ground state", "method": {"name": "PBE", "program": "dft", "in_general": "The crystal is relaxed with density functional theory in a plane-wave PAW code, using PBE, a GGA functional, with spin. DFT starts from a learned potential's guess (PET-MAD or PET-OMat) where that lies near the starting structure, and from the starting structure too where the guess goes far. A few collinear magnetic orders are tried wherever a moment survives, and the relaxation keeps the starting symmetry unless such an order lowers it. All this is at 0 K, for perfectly ordered crystals, without zero-point energy, spin–orbit coupling, a Hubbard U or long-range dispersion forces."}, "values": {"volume_Å3_per_atom": 16.06, "density_g_per_cm3": 16.29, "formation_energy_eV_per_atom": -1.045, "band_gap_eV": 0.0, "magnetic_order": "none"}, "structure": {"cell": {"a": 4.005}, "sites": [["Sc", "1a", 0, 0, 0], ["Pt", "3c", 0, 0.5, 0.5]], "relaxed_in": "PBE", "starting_structure": "a measured one from the Crystallography Open Database", "before_relaxation": {"space_group": "Pm-3m", "cell": {"a": 3.954}, "sites": [["Sc", "1a", 0, 0, 0], ["Pt", "3c", 0, 0.5, 0.5]]}}, "measured": ["Measured at an unlisted temperature: a = 3.954 Å (Bronger, Journal of the Less-Common Metals 12, 63, 1967; COD 1523300). The relaxed volume is 3.9% larger."], "notes_on_the_results": {"notes": ["Relaxed ScPt₃: space group Pm-3m, 4 atoms in the primitive cell, 16.06 Å³ per atom, 16.29 g/cm³", "Neighbours: Sc has 12 Pt at 2.83 Å [cuboctahedron]. Pt has 4 Sc at 2.83 Å and 8 Pt at 2.83 Å [cuboctahedron].", "Formation energy: −1.045 eV per atom, from hcp Sc (space group P6_3/mmc) and fcc Pt (space group Fm-3m).", "Magnetism: no moments. No lower state came from starting with parallel spins.", "Band gap (PBE): none, so it is a metal. The density of states at the Fermi level, averaged over about 0.1 eV, is 0.79 per eV per atom."]}, "run_times": {"this_calculation": ["PBE single point, 4 runs (4 atoms): from 3 s (500 k-points, light settings) to 11 s (128 k-points, spin-polarised) on 4 vCPUs, summing to 21 s.", "PBE relaxation, 2 runs (4 atoms, 4 steps): 11 s (686 k-points) and 27 s (3,456 k-points) on 4 vCPUs (Intel Xeon).", "PBE single point with band energies (4 atoms, 686 k-points, bands at 140 k-points): 4 s on 4 vCPUs (AMD EPYC).", "Together these used 4.2 vCPU-minutes."]}}